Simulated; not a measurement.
{"formula": "CaZrSi6O15·2H2O", "space_group": "C2/m", "property": "spin–orbit splittings at the band edges", "method": {"name": "r²SCAN with spin–orbit coupling", "program": "dft", "known_error": "In our tests on 11 semiconductors with no atom heavier than tellurium, r²SCAN's split-off energies were typically 5% under the measured ones (in Carrier and Wei, arXiv:cond-mat/0403409), while its gaps are usually too narrow, and its spin splittings have had only one test against measurement (Sakano et al., arXiv:1205.3005)."}, "notes": ["The bands, and so the gap, were made self-consistent with spin–orbit coupling, with no atom moved.", "The crystal has an inversion, which with time reversal keeps every level twofold, so no band's spins are split.", "Coordinates of k are in the reciprocal axes of the conventional cell.", "The remaining notes are on the crystal's structure and ground state.", "The gap in r²SCAN is typically 20 to 30% too narrow, by our tests."], "caution": "The crystal's structure or ground state is in some doubt; see the notes after the results.", "structure": {"cell": {"a": 14.052, "b": 14.197, "c": 7.913, "beta": 108.89}, "sites": [["Ca", "4i", 0.251, 0, 0.9629], ["Zr", "4e", 0.25, 0.25, 0], ["H", "8j", 0.0367, 0.0541, 0.7745], ["H", "8j", 0.0363, 0.4455, 0.8167], ["Si", "8j", 0.0037, 0.2552, 0.301], ["Si", "8j", 0.1671, 0.1106, 0.2819], ["Si", "8j", 0.1834, 0.386, 0.3304], ["O", "4h", 0, 0.2385, 0.5], ["O", "4i", 0.0807, 0, 0.789], ["O", "4i", 0.1416, 0, 0.2906], ["O", "4i", 0.321, 0, 0.6929], ["O", "4i", 0.4209, 0, 0.1413], ["O", "8j", 0.0609, 0.1641, 0.252], ["O", "8j", 0.0692, 0.3507, 0.2997], ["O", "8j", 0.1042, 0.2667, 0.8421], ["O", "8j", 0.2111, 0.129, 0.1217], ["O", "8j", 0.2265, 0.3496, 0.1781], ["O", "8j", 0.2469, 0.1425, 0.4711]], "relaxed_in": "r²SCAN", "starting_structure": "a calculated one from the Materials Project"}, "values": {"r²SCAN_gap_without_the_coupling_eV": 5.59, "r²SCAN_gap_with_the_coupling_eV": 5.58, "valence_top_at": "zone-boundary point k = (0, 1, 0)", "conduction_bottom_at": "Γ", "valence_spin_splitting_meV": 0, "valence_spin_splitting_coefficient_α_eV_Å": 0, "conduction_spin_splitting_meV": 0, "conduction_spin_splitting_coefficient_α_eV_Å": 0}, "ground_state": {"method": "r²SCAN", "program": "dft", "energy_above_hull_meV_per_atom": 8, "magnetic_order": "none"}, "notes_on_the_results": {"notes": ["Without the coupling, the conduction edge at Γ has three levels within 210 meV. With it, the second pair of levels there lies 188 meV higher than the first, and the third 208 meV higher. The closest fit to one threefold level has a split-off energy of under 1 meV. That doesn't count as a value, since unrelated levels can fit so small an energy by chance.", "Without the coupling, the valence edge isn't a threefold level that lies clear of the other bands, so it gets no split-off energy.", "The remaining notes are on the crystal's structure and ground state.", "The crystal's relaxation moved far from the starting structure."]}, "run_times": {"this_property": ["r²SCAN+SOC single point with band energies (58 atoms, 12 k-points, with a search for the band edges over many further k-points): 33 s on 16 vCPUs (AMD EPYC)."]}}